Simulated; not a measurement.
{"title": "On bare MgO(100), Al(C₂H₅)₃ converts the oxide: one Mg atom leaves with C₂H₅ ligands, and the rest of the reagent stays", "sort": "conversion", "process": "A model of a step in thermal atomic layer etching. Materials and reagents are varied systematically, so this pair needn't be a known or workable etch.", "surface": "bare MgO(100). The reacting atom is one of the top Mg atoms, chosen for its low coordination. It starts with 5 O as neighbours.", "notation": "Each energy is that of its equation's right side less the left, so it's negative where energy is released. What isn't in square brackets is a gas.", "series": [{"series": "On oxides, Al(C₂H₅)₃ converts the oxide: a metal atom leaves with C₂H₅ ligands, and the rest of the reagent stays", "what_changes": "the surface", "here": "bare MgO(100)"}, {"series": "On the (100) face of a rock-salt oxide, Al(C₂H₅)₃ converts the oxide: a metal atom leaves with C₂H₅ ligands, and the rest of the reagent stays", "what_changes": "the compound", "here": "MgO"}], "method": {"slab": "The slab was cut from the bulk crystal, with 3 planes, of which the lowest is held. Its back is bare and relaxed. For this record DFT relaxed all but the 32 held atoms of the slab's 96 (Mg₄₈O₄₈), in a periodic cell of 11.87 by 11.87 Å at 90° (1.41 nm²) that is 25 Å high.", "dft": "Plane-wave PAW DFT in our DFT code, with a cutoff of 570 eV (around which the plane waves fade out), the Γ point alone, Gaussian smearing of 0.02 eV and a dipole correction. Each gas is one molecule in a box, at the same cutoff. Structures were converged on r²SCAN+rVV10's own forces, to 0.03 eV/Å unless a doubt says otherwise, by our optimiser, in which a learned potential only chooses the next point. Each energy is then a single point with a search for lower electronic states, magnetic ones included. The values in HSE06-D3(BJ), rev-vdW-DF2, RPBE and ωB97M-V are such single points on r²SCAN+rVV10's structures, and not those methods' own minima or saddles. RPBE has no dispersion term, so can put a state that dispersion binds, as it does a large adsorbed molecule, far too high.", "search": "Each changed surface was searched with the potential PET-MAD-S 1.6, learned from r²SCAN without spin, with D3(BJ) added, in 432 relaxations from random starts, short hot dynamics, ligands placed anew and hops of anions. Only forms in which every ligand is whole and bonded to some metal atom or the new centre, and no other metal atom has moved by over 1.6 Å, were counted. Those counts include a deeper search, from new starts and with more moves of anions, for the surface with 1 Al in place of its Mg atom, and 1 C₂H₅ adsorbed. Molecules' shapes and spins were searched with the learned potential OrbMol-v2. DFT relaxed the lowest one or few of each, and its own lowest is given. A lower form may exist."}, "known_errors": ["This sort of step hasn't been checked against measurements on surfaces.", "A search with twice the effort and another seed led DFT to a form of one of the changed surfaces over 0.1 eV lower in 11 of 46 repeated cases (by up to 1.33 eV). Those repeats were made without any deeper search. On halides, slabs with 1.5 to 2.1 times the atoms changed 12 cases' energies by 0.076 eV on average (2.1% of their mean size), and by at most 0.22. VASP, on the same structures and where it found the same total moments, changed 26 cases' energies by 0.035 eV on average (1.3% of their mean size), and by at most 0.18. A finer k-mesh changed 24 cases' energies by 0.007 eV on average (0.2% of their mean size), and by at most 0.08.", "With two or more ligands on the atom, one search alone can miss a far lower form. ", "Molecules and crystals passed our check of the changes between like cases, against measured or tabulated enthalpies, which include the vibrations that these energies lack. r²SCAN+rVV10's mean errors, with their shares of the enthalpies' mean size, were 0.17 eV (5%) for 19 sublimations of halides, 0.10 eV (9%) for 13 gaseous dimers and adducts, 0.31 eV (33%) for 9 gas reactions that each exchange two to four F for Cl (half of it from InF₃ alone) and 0.33 eV (35%) for 4 reactions that form gaseous acetylacetonates. In the first two groups its values mostly lie above the enthalpies. On r²SCAN+rVV10's structures the four shares were 4, 8, 50 and 52% in HSE06-D3(BJ); 11, 10, 39 and 46% in rev-vdW-DF2; 43, 42, 41 and 53% in RPBE; 4, 5, 35 and 24% in ωB97M-V.", "Energies are electronic ones, extrapolated to no smearing, with no zero-point, thermal or entropy terms and no spin–orbit coupling. They hold for this slab and coverage, and the slab's size wasn't varied for this case.", "These are differences between minima. No barrier was calculated, nor any decomposition of the ligands, and each gas is the one written molecule, though some would condense or form larger ones.", "A conversion counts from the free reagent and the bare surface, so it includes the binding of all that stays. The merely adsorbed reagent may lie far lower, so a negative value doesn't show that the oxide is etched."], "values": [{"quantity": "energy of the conversion", "definition": "[the starting surface] + Al(C₂H₅)₃ → [the surface with 1 Al in place of its Mg atom, and 1 C₂H₅ adsorbed] + Mg(C₂H₅)₂", "eV": {"r²SCAN+rVV10": 1.19, "HSE06-D3(BJ)": 1.09, "rev-vdW-DF2": 1.08, "RPBE": 1.32, "ωB97M-V": 1.04}, "agreement": "The 4 methods with dispersion agree on the sign, and span 0.15 eV, or 13% of r²SCAN+rVV10's value. RPBE, without dispersion, has the same sign as r²SCAN+rVV10."}], "states": {"about": "All of these are r²SCAN+rVV10's, unless a key names another method. An atom's number is its place in the cell, and a bonded neighbour is any atom within about 1.3 times the sum of the covalent radii. A slab's gap and edges are those of the whole thin slab at its k-points, surface states and underside included, so they aren't the material's own. Where a molecule has no bound empty level, its LUMO is a state of its box. The dipole is the whole cell's, and is positive where its positive end is on top. Numbers differ from state to state. Positions are those of the reacting atom, its ligands and their bonded neighbours, or of the atoms around a vacancy, with the vacuum along +z.", "each": [{"state": "the starting surface", "formula": "Mg₄₈O₄₈", "bonded_neighbours_Å": {"Mg74": "O58 2.08, O90 2.10, O89 2.10, O85 2.10, O86 2.10"}, "bonds_that_tie_it_to_the_surface_Å": {"Mg74": [2.08, 2.1, 2.1, 2.1, 2.1]}, "bader_charges_e": {"Mg74": 1.74}, "gap_eV": {"r²SCAN+rVV10": 4.09, "HSE06-D3(BJ)": 4.89}, "band_edges_from_the_vacuum_eV": {"r²SCAN+rVV10": {"highest_filled": -5.45, "lowest_empty": -1.36}, "HSE06-D3(BJ)": {"highest_filled": -6.1, "lowest_empty": -1.22}}, "dipole_e_Å": 0.0, "positions_Å": "O58 5.91 2.96 8.12; Mg74 5.91 2.96 10.20; O85 4.43 1.48 10.24; O86 4.43 4.44 10.24; O89 7.40 1.48 10.24; O90 7.40 4.44 10.24"}, {"state": "Al(C₂H₅)₃", "formula": "AlC₆H₁₅", "bonded_neighbours_Å": {"Al1": "C9 1.96, C2 1.96, C16 1.96"}, "bader_charges_e": {"Al1": 2.32, "C16": -0.7}}, {"state": "the surface with 1 Al in place of its Mg atom, and 1 C₂H₅ adsorbed", "formula": "AlMg₄₇C₂H₅O₄₈", "bonded_neighbours_Å": {"Al96": "C97 2.02, O85 2.03, O88 2.03, O89 2.03, O84 2.03, O58 2.27"}, "bonds_that_tie_it_to_the_surface_Å": {"Al96": [2.03, 2.03, 2.03, 2.03, 2.27]}, "ligands'_bonds_to_metal_atoms_Å": ["C₂H₅: C97–Al96 2.02"], "bader_charges_e": {"Al96": 2.53, "C97": -0.55, "sum over the ligands": -0.84}, "gap_eV": {"r²SCAN+rVV10": 3.01, "HSE06-D3(BJ)": 3.71}, "band_edges_from_the_vacuum_eV": {"r²SCAN+rVV10": {"highest_filled": -4.78, "lowest_empty": -1.77}, "HSE06-D3(BJ)": {"highest_filled": -5.36, "lowest_empty": -1.64}}, "dipole_e_Å": -0.37, "positions_Å": "O58 5.91 2.96 8.16; O84 4.49 1.54 10.19; O85 4.49 4.38 10.19; O88 7.34 1.53 10.17; O89 7.34 4.39 10.17; Al96 5.92 2.96 10.43; C97 6.04 2.96 12.45; C98 7.46 2.97 13.02; H99 5.51 2.08 12.85; H100 5.49 3.82 12.86; H101 8.03 2.09 12.69; H102 7.51 2.96 14.12; H103 8.01 3.86 12.70"}, {"state": "Mg(C₂H₅)₂", "formula": "MgC₄H₁₀", "bonded_neighbours_Å": {"Mg1": "C2 2.10, C9 2.10"}, "bader_charges_e": {"Mg1": 1.54, "C2": -0.62, "C9": -0.62}, "homo_lumo_gap_eV": {"r²SCAN+rVV10": 4.12, "HSE06-D3(BJ)": 4.54}, "positions_Å": "Mg1 10.27 8.70 7.66; C2 12.27 8.47 8.28; C3 12.59 7.20 9.08; H4 12.92 8.50 7.39; H5 12.56 9.35 8.86; H6 12.37 6.29 8.52; H7 12.01 7.14 10.01; H8 13.65 7.14 9.38; C9 8.26 8.89 7.06; C10 7.40 7.62 7.16; H11 7.80 9.69 7.64; H12 8.24 9.26 6.02; H13 7.35 7.25 8.19; H14 6.37 7.79 6.83; H15 7.79 6.81 6.55"}]}, "run_times": ["r²SCAN+rVV10 relaxation in our DFT code, with the learned potential PET-MAD choosing the steps, 2 runs (96 to 103 atoms): 31 to 104 s each on 16 vCPUs (AMD EPYC, Intel Xeon).", "r²SCAN+rVV10 single point in our DFT code, with a search for lower electronic states, 2 runs (96 to 103 atoms): 44 to 75 s each on 16 vCPUs (AMD EPYC).", "search for low forms with the learned potential PET-MAD and D3(BJ), 4 runs (97 to 103 atoms): 1,288 to 2,069 s each on 16 vCPUs (AMD EPYC).", "search for low forms with the learned potential PET-MAD and D3(BJ) (96 atoms): 1,757 s on 32 vCPUs (AMD EPYC).", "rev-vdW-DF2 single point in our DFT code, with a search for lower electronic states, 2 runs (96 to 103 atoms): 24 to 67 s each on 16 vCPUs (AMD EPYC, Intel Xeon).", "RPBE single point in our DFT code, with a search for lower electronic states, 2 runs (96 to 103 atoms): 19 to 52 s each on 16 vCPUs (AMD EPYC, AMD EPYC 9755).", "HSE06-D3(BJ) single point in our DFT code, with a search for lower electronic states, 2 runs (96 to 103 atoms): 13 to 14 s each on one H100.", "ωB97M-V single point in our DFT code, with a search for lower electronic states (96 atoms): 21 s on one H200.", "search for a molecule's low forms with the learned potential OrbMol-v2, 2 runs (15 to 22 atoms): 25 to 101 s each on 8 vCPUs (AMD EPYC, Intel Xeon).", "r²SCAN+rVV10 relaxation of a molecule in our DFT code, with the learned potential OrbMol-v2 choosing the steps, 2 runs (15 to 22 atoms): 56 to 77 s each on 16 vCPUs (AMD EPYC, Intel Xeon).", "r²SCAN+rVV10 single point of a molecule in our DFT code, with a search for lower electronic states, 2 runs (15 to 22 atoms): 74 to 109 s each on 8 vCPUs (AMD EPYC).", "rev-vdW-DF2 single point of a molecule in our DFT code, with a search for lower electronic states, 2 runs (15 to 22 atoms): 58 to 134 s each on 8 vCPUs (AMD EPYC, Intel Xeon).", "RPBE single point of a molecule in our DFT code, with a search for lower electronic states, 2 runs (15 to 22 atoms): 29 to 66 s each on 8 vCPUs (AMD EPYC, Intel Xeon).", "HSE06-D3(BJ) single point of a molecule in our DFT code, with a search for lower electronic states (22 atoms): 11 s on one H200.", "ωB97M-V single point of a molecule in our DFT code, with a search for lower electronic states (22 atoms): 29 s on one H200.", "ωB97M-V single point in our DFT code, with a search for lower electronic states (103 atoms): 25 s on one H100.", "HSE06-D3(BJ) single point of a molecule in our DFT code, with a search for lower electronic states (15 atoms): 59 s on 8 vCPUs (AMD EPYC).", "a run of our DFT code that needed more memory (15 atoms): 40 s on 8 vCPUs (AMD EPYC).", "ωB97M-V single point of a molecule in our DFT code, with a search for lower electronic states (15 atoms): 253 s on 16 vCPUs (Intel Xeon)."]}